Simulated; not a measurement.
{"formula": "Pd4SbP", "space_group": "Cmc2_1", "property": "optical response and colour of a metal", "method": {"name": "r²SCAN", "program": "dft", "known_error": "In our tests on 21 metals, its reflectance near 633 nm missed the measured one by 4 percentage points in the median, but by 19 to 28 in copper, TiN and AuAl₂, and in an earlier test by 38 in VN."}, "notes": ["The spectrum is that of independent particles, without local fields or spin–orbit coupling. The free electrons' damping isn't calculated, but taken as 0.1 eV. The transitions between bands are smeared by 0.1 eV, and their lifetimes, which would smooth peaks and dips, are left out.", "A reflectance is a flat surface's at normal incidence, and the colour is that of its mirror reflection in daylight. They and ε are means over polarisations. The film is free-standing and has that mean ε, and the sunlight is AM1.5G. The sphere is far smaller than the wavelength, and a value for a range is a mean over photon energy.", "The lowest plasmon is taken as the first energy at which ε₁ rises through zero with an ε₂ under 2, or under 5 if that zero is sharp. The strongest peak of energy loss can lie far higher. Over 8 eV ε₁ often grazes zero, so the plasmon can be many eV wide, and another zero could have counted. Its energy hasn't been tested against measurement."], "values": {"unscreened_plasma_energy_of_free_electrons_eV": 3.77, "least_unscreened_plasma_energy_over_polarisations_eV": 3.54, "polarisation_of_plasmon_and_onset": "along b", "lowest_plasmon_eV": 17.28, "interband_onset_eV": null, "reflectance_percent": {"450 nm": 49, "550 nm": 55, "633 nm": 59, "650 nm": 58}, "permittivity_at_633_nm": {"ε1": -4.2, "ε2": 22}, "interband_ε2": {"0.5 eV": 62, "0.75 eV": 42, "1 eV": 35, "1.25 eV": 34, "1.5 eV": 27, "2 eV": 21, "3 eV": 12, "5 eV": 6.7}, "plasmonic_quality_−ε1/ε2_at_633_nm": 0.2, "colour_CIELAB": {"L*": 80, "a*": 1, "b*": 6, "C*": 6}, "sunlight_absorbed_by_an_opaque_piece_percent": 40, "daylight_through_a_10_nm_film_percent": 25, "width_of_hyperbolic_range_eV": 0.0, "absorption_of_a_small_sphere_in_water_um2_per_um3": {"400 to 700 nm": 18, "700 to 1350 nm": 5.0}, "mean_interband_ε2_from_800_to_2500_nm": 38}, "structure": {"cell": {"a": 3.678, "b": 15.651, "c": 6.791}, "sites": [["Pd", "4a", 0, 0.0241, 0], ["Pd", "4a", 0, 0.1639, 0.4436], ["Pd", "4a", 0, 0.3418, 0.6143], ["Pd", "4a", 0, 0.4233, 0.2098], ["Sb", "4a", 0, 0.1996, 0.8398], ["P", "4a", 0, 0.442, 0.8645]], "relaxed_in": "r²SCAN", "starting_structure": "a calculated one, made by putting other elements into a structure from the Materials Project or the Crystallography Open Database and relaxing it with the learned potential PET-OMat"}, "ground_state": {"method": "r²SCAN", "program": "dft", "energy_above_hull_meV_per_atom": 13, "magnetic_order": "none"}, "notes_on_the_results": {"notes": ["The free electrons' plasma energy is 3.77 eV (3.5 along a, 4.2 along b and 3.6 along c). The plasmon is given for light polarised along b, where the crystal conducts best. That polarisation's ε₁ first rises through zero at 3.85 eV, but with an ε₂ of 8.3 that is too damped to count as a plasmon. The lowest zero that is sharp, or has little loss, is the plasmon at 17.28 eV.", "For light polarised along b, the ε₂ of the transitions between bands is already over 1 at 0.3 eV, the lowest energy that is looked at, so no onset is given. A clear window, in which it stays under 1 just above the plasmon, is looked for only where the plasmon lies under 5 eV.", "At 633 nm, depending on the polarisation, it reflects 56% along a, 58% along b and 62% along c, a contrast of 5 points by the unrounded values.", "The absorption of a small sphere of it in water has no strong, clear peak between 0.5 and 5 eV, but rises to 67 μm² per μm³ by 5 eV. The sphere's plasmon needs ε₁ near −3.5 and a small ε₂.", "From 6.58 eV to 8 eV, the highest that is looked at, ε₁ is negative for one polarisation and positive for another, and that is the widest of several such stretches. But to count as hyperbolic it has to be larger in size than ε₂ in both, and no such range is 0.05 eV wide. Within that stretch it comes nearest at 7.14 eV, where ε is −0.36 + 4.6i along a, −0.34 + 5.1i along b and 0.36 + 4.6i along c."]}, "run_times": {"this_property": ["r²SCAN single point with independent-particle optics (12 atoms, 360 k-points, 180-point k-mesh for the optics, 192 bands, k·p interpolation between the k-points): 6.1 min on 4 vCPUs (Intel Xeon)."]}}